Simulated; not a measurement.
{"formula": "Rb3Ce2USe6", "space_group": "C2/m", "property": "Bader charges", "method": {"name": "r²SCAN+rVV10, with Bader's analysis of the density", "program": "our DFT code", "known_error": "In our tests on over 100 crystals, our DFT code's and VASP's mean charges of an element differed by 0.01 e in the median, and by about 0.3 e at most, in perchlorates, where our DFT code's match a calculation with all the electrons."}, "notes": ["A Bader charge is not an oxidation state: in a salt it's usually smaller, and in an alloy it also counts how the atoms share the space.", "Our own script averages the atoms' charges, and gives any maximum of the density on a bond between two like atoms of a non-metal or metalloid to those atoms.", "The values leave out spin–orbit coupling.", "The remaining notes are on the crystal's structure and ground state.", "r²SCAN leaves the 4f electron of trivalent Ce at the Fermi level, which can make an insulator a metal. A partly filled 4f shell has several states in r²SCAN, and a calculation can end in one that is up to 0.1 eV per atom above the lowest.", "A partly filled 5f shell has several states in r²SCAN, and a calculation can end in one that is up to 0.1 eV per atom above the lowest, with another gap and another ranking of the magnetic orders.", "The ground state's moments on uranium are the spins alone, without the orbital moments that spin–orbit coupling brings. The real moments on uranium, and their order, may be quite different, or they may vanish.", "r²SCAN puts the filled 5f levels of uranium too high and the empty ones too low, so the real gap may be much wider than r²SCAN's.", "r²SCAN+rVV10 can choose the wrong magnetic order, or give one to a crystal that really has none."], "caution": "The crystal's structure or ground state is in some doubt; see the notes after the results.", "values": {"mean_charges_e": {"Rb": 0.79, "Ce": 1.81, "U": 1.86, "Se": -1.31}, "mean_basin_volumes_Å3": {"Rb": 28.9, "Ce": 21.8, "U": 23.1, "Se": 39.9}}, "structure": {"cell": {"a": 7.581, "b": 13.131, "c": 8.284, "beta": 107.76}, "sites": [["Rb", "2a", 0, 0, 0], ["Rb", "4g", 0, 0.3325, 0], ["Ce", "4h", 0, 0.1666, 0.5], ["U", "2d", 0, 0.5, 0.5], ["Se", "4i", 0.237, 0, 0.703], ["Se", "8j", 0.2329, 0.3347, 0.7027]], "relaxed_in": "r²SCAN+rVV10", "starting_structure": "a calculated one from the Alexandria database"}, "ground_state": {"method": "r²SCAN+rVV10", "program": "our DFT code", "energy_above_hull_meV_per_atom": 0, "magnetic_order": "ferromagnetic", "kind_of_order_is_decided_in_this_method": false}, "notes_on_the_results": {"notes": ["The remaining notes are on the crystal's structure and ground state.", "The magnetic order is undecided, since the lowest states are too close to rank with confidence.", "The gap depends on the order: in r²SCAN+rVV10 and on the same k-points, another state, with opposed spins and no net moment, has a gap that is 0.05 eV wider."]}, "run_times": {"this_property": ["Our DFT code, r²SCAN+rVV10 single point with Bader charges (12 atoms, 100 k-points, spin-polarised): 2.7 min on 16 vCPUs (AMD EPYC)."]}}